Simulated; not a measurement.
{"formula": "PbAcO2F", "space_group": "P2_1/m", "property": "relaxed structure and formation energy", "method": {"name": "r²SCAN", "program": "dft", "known_error": "On oxides and halides in our tests, it missed measured formation enthalpies by 0.07 eV per atom and volumes by 1% on average."}, "notes": ["A learned potential took the relaxation's first steps, and DFT finished it. No distortion of lower symmetry was looked for, except any that an order of spins or orbitals brings, so the crystal may be unstable against one.", "The values with spin–orbit coupling rest on a further run, with no atom moved. All the others leave it out. In our tests on four compounds of Pb, formation energies lay 0.12 eV per atom below measured enthalpies on average without the coupling, and 0.03 below with it.", "The hull is built from a list of measured and predicted phases of these elements, in the same method. Most of those were relaxed by a learned potential and then loosely by DFT, which in a few left the potential's cell as it was.", "Without spin–orbit coupling, which lowers free atoms of Tl, Pb, Bi and Po, the cohesive energy is too high.", "A label such as O1 counts that element's sites, in the structure's order.", "The formation energy is relative to fcc Pb, fcc Ac, O₂ molecules and F₂ molecules.", "Our list of phases has no other structure of this formula, so none was compared.", "Actinium has no stable isotope, so this crystal is radioactive.", "The gap in r²SCAN is typically 20 to 30% too narrow, by our tests."], "structure": {"cell": {"a": 7.047, "b": 4.103, "c": 8.015, "beta": 111.72}, "sites": [["Pb", "2e", 0.2345, 0.25, 0.043], ["Ac", "2e", 0.7535, 0.25, 0.5531], ["O", "2e", 0.3846, 0.25, 0.3598], ["O", "2e", 0.8844, 0.25, 0.8843], ["F", "2e", 0.1393, 0.25, 0.5969]], "relaxed_in": "r²SCAN", "before_relaxation": {"source": "a calculated one from the Alexandria database", "space_group": "P2_1/m", "cell": {"a": 7.046, "b": 4.121, "c": 8.176, "beta": 111.32}, "sites": [["Pb", "2e", 0.2375, 0.25, 0.047], ["Ac", "2e", 0.7539, 0.25, 0.5559], ["O", "2e", 0.388, 0.25, 0.3619], ["O", "2e", 0.8848, 0.25, 0.8808], ["F", "2e", 0.141, 0.25, 0.5963]]}}, "values": {"formation_energy_eV_per_atom": -2.908, "energy_above_hull_meV_per_atom": 72, "cohesive_energy_eV_per_atom": 5.49, "band_gap_eV": 2.99, "gap_is_direct": false, "least_direct_gap_eV": 3.09, "density_g_per_cm3": 7.48, "volume_Å3_per_atom": 21.53, "magnetic_order": "none", "formation_energy_with_spin_orbit_eV_per_atom": -2.855, "band_gap_with_spin_orbit_eV": 2.91, "least_direct_gap_with_spin_orbit_eV": 3.01, "dimensions_of_bonding": 3, "is_polar": false, "nearest_neighbours_Å": {"Pb–O": 2.32, "Ac–O": 2.47, "Ac–F": 2.61}, "neighbours": {"Pb": "4 O (1 at 2.32, 1 at 2.36 and 2 at 2.37 Å) [PbO₄, all to one side, with angles of 75, 78, 120 and 123°]", "Ac": "4 O (1 at 2.47, 2 at 2.48 and 1 at 2.49 Å) and 3 F (1 at 2.61 and 2 at 2.63 Å)", "O1": "1 Pb at 2.36 Å and 3 Ac (2 at 2.48 and 1 at 2.49 Å)", "O2": "3 Pb (1 at 2.32 and 2 at 2.37 Å) and 1 Ac at 2.47 Å", "F": "3 Ac (1 at 2.61 and 2 at 2.63 Å)"}, "shortest_distances_of_other_pairs_Å": {"Pb–Pb": 3.73, "Pb–Ac": 3.81, "Ac–Ac": 3.93}, "lowest_mixture_of_other_formulas": [{"formula": "AcOF", "space_group": "R-3m", "share_of_atoms": 0.6, "formation_energy_eV_per_atom": -4.134, "structure_is_by_analogy": true}, {"formula": "PbO", "space_group": "P4/nmm", "share_of_atoms": 0.4, "formation_energy_eV_per_atom": -1.248, "structure_is_from": "the Materials Project"}], "energy_above_that_mixture_meV_per_atom": 72}, "notes_on_the_results": {"notes": ["Through its 4 O, Pb shares edges with 2 Pb and 2 Ac, and corners with 2 Pb (Pb–O–Pb 120°) and 2 Ac. Through its 4 O and 3 F, Ac shares edges with 2 Pb and 6 Ac, and corners with 2 Pb.", "No moments survive from a start with parallel spins.", "The band gap is indirect, from Γ to the zone-boundary point k = (0, 0, 0.5). The least direct gap lies at the zone-boundary point k = (0, 0, 0.5). Here k is in the reciprocal axes of the conventional cell."]}, "run_times": {"relaxation_and_ground_state": ["The learned potential PET-MAD, first guess at the structure, which DFT may not use (10 atoms): 10 s on 4 vCPUs (AMD EPYC).", "r²SCAN single point, 3 runs (10 atoms): from 17 s (32 k-points) to 56 s (50 k-points, spin-polarised) on 4 vCPUs (Intel Xeon), summing to 2.1 min.", "r²SCAN relaxation (10 atoms, 50 k-points, 9 steps): 2.3 min on 4 vCPUs (Intel Xeon).", "r²SCAN single point with band energies (10 atoms, 50 k-points, bands at 109 k-points): 13 s on 16 vCPUs (Intel Xeon).", "r²SCAN single point with band energies (10 atoms, 50 k-points, bands at 21 k-points): 27 s on 4 vCPUs (Intel Xeon).", "r²SCAN+SOC single point with band energies (10 atoms, 32 k-points, bands at 13 k-points): 36 s on 16 vCPUs (Intel Xeon).", "Together these used 33 vCPU-minutes."]}}